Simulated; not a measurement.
{"formula": "CaLa2Bi3", "space_group": "Immm", "property": "Bader charges", "method": {"name": "r²SCAN+rVV10, with Bader's analysis of the density", "program": "our DFT code", "known_error": "In our tests on over 100 crystals, our DFT code's and VASP's mean charges of an element differed by 0.01 e in the median, and by about 0.3 e at most, in perchlorates, where our DFT code's match a calculation with all the electrons."}, "notes": ["A Bader charge is not an oxidation state: in a salt it's usually smaller, and in an alloy it also counts how the atoms share the space.", "Our own script averages the atoms' charges, and gives any maximum of the density on a bond between two like atoms of a non-metal or metalloid to those atoms.", "Electrons between the atoms, as in an electride, count as an atom's unless the density has a maximum there.", "The values leave out spin–orbit coupling."], "caution": "The crystal's structure or ground state is in some doubt; see the notes after the results.", "values": {"mean_charges_e": {"Ca": 1.41, "La": 1.53, "Bi": -1.49}, "mean_basin_volumes_Å3": {"Ca": 16.0, "La": 25.1, "Bi": 49.4}}, "structure": {"cell": {"a": 4.671, "b": 6.588, "c": 13.934}, "sites": [["Ca", "2a", 0, 0, 0], ["La", "4i", 0, 0, 0.3337], ["Bi", "2d", 0.5, 0, 0.5], ["Bi", "4j", 0.5, 0, 0.1674]], "relaxed_in": "r²SCAN+rVV10", "starting_structure": "a calculated one from the Alexandria database"}, "ground_state": {"method": "r²SCAN+rVV10", "program": "our DFT code", "energy_above_hull_meV_per_atom": 82, "magnetic_order": "none"}, "notes_on_the_results": {"notes": ["The remaining notes are on the crystal's structure and ground state.", "Spin–orbit coupling takes the ground state's density of states at the Fermi level from 0.73 to 0.44 per eV per atom. So large a change may come from a sharp peak, and is then unreliable."]}, "run_times": {"this_property": ["Our DFT code, r²SCAN+rVV10 single point with Bader charges (6 atoms, 432 k-points): 25 s on 4 vCPUs (AMD EPYC)."]}}